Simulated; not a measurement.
{"formula": "SrLaCuTeSe2", "space_group": "Cmcm", "property": "spin–orbit splittings at the band edges", "method": {"name": "r²SCAN with spin–orbit coupling", "program": "dft", "known_error": "In our tests on 11 semiconductors with no atom heavier than tellurium, r²SCAN's split-off energies were typically 5% under the measured ones (in Carrier and Wei, arXiv:cond-mat/0403409), while its gaps are usually too narrow, and its spin splittings have had only one test against measurement (Sakano et al., arXiv:1205.3005)."}, "notes": ["The bands, and so the gap, were made self-consistent with spin–orbit coupling, with no atom moved.", "The crystal has an inversion, which with time reversal keeps every level twofold, so no band's spins are split.", "Coordinates of k are in the reciprocal axes of the conventional cell.", "The remaining notes are on the crystal's structure and ground state.", "r²SCAN+rVV10 puts Cu's and Ag's filled d levels too high, so such a compound's gap is typically 0.6 to 1.1 eV too narrow, and can close."], "caution": "Some of these results are doubtful; see the notes after them.", "structure": {"cell": {"a": 4.245, "b": 13.887, "c": 11.706}, "sites": [["Sr", "4c", 0, 0.2266, 0.25], ["La", "4a", 0, 0, 0], ["Cu", "4c", 0, 0.5255, 0.25], ["Te", "4c", 0, 0.9103, 0.25], ["Se", "8f", 0, 0.3655, 0.584]], "relaxed_in": "r²SCAN+rVV10", "starting_structure": "a calculated one from the Open Quantum Materials Database"}, "values": {"r²SCAN_gap_without_the_coupling_eV": 1.34, "r²SCAN_gap_with_the_coupling_eV": 1.26, "valence_top_at": "Γ", "conduction_bottom_at": "zone-boundary point k = (0, 1, 0)", "valence_spin_splitting_meV": 0, "valence_spin_splitting_coefficient_α_eV_Å": 0, "conduction_spin_splitting_meV": 0, "conduction_spin_splitting_coefficient_α_eV_Å": 0}, "ground_state": {"method": "r²SCAN+rVV10", "program": "dft", "energy_above_hull_meV_per_atom": 55, "magnetic_order": "none"}, "notes_on_the_results": {"notes": ["Without the coupling, the valence edge at Γ has three levels within 207 meV. With it, the second pair of levels there lies 143 meV lower than the first, and the third 411 meV lower. The closest fit to one threefold level has a split-off energy of 308 meV. That doesn't count as a value, since without the coupling another level lies only 203 meV beyond them, and may be among those pairs.", "Without the coupling, the conduction edge isn't a threefold level that lies clear of the other bands, so it gets no split-off energy."]}, "run_times": {"this_property": ["r²SCAN single point, 2 runs (12 atoms): 12 s (24 k-points) and 30 s (108 k-points) on 4 vCPUs (AMD EPYC).", "r²SCAN single point with band energies (12 atoms, 24 k-points, bands at 57 k-points): 12 s on 16 vCPUs (AMD EPYC).", "r²SCAN single point with band energies (12 atoms, 24 k-points, bands at 8 k-points): 16 s on 4 vCPUs (AMD EPYC).", "r²SCAN+SOC single point with band energies (12 atoms, 24 k-points, with a search for the band edges over many further k-points): 29 s on 16 vCPUs (AMD EPYC).", "Together these used 15 vCPU-minutes."]}}